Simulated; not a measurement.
{"formula": "CsCdTiCl6", "space_group": "C2", "property": "refractive index and optical absorption", "method": {"name": "r²SCAN+U+rVV10 by independent particles, moved to HSE06's gap, without excitons, local fields, phonons or spin–orbit coupling", "program": "dft", "known_error": "We have no test on magnets, and in our tests on 54 other crystals with direct gaps over 1.2 eV, it missed the refractive index measured below the gap by 3% on average."}, "notes": ["In a magnet one shift for all transitions is crude, and those within an ion's own shell, which colour many such crystals, are missing.", "The onsets share the error of HSE06's gap. In our tests on 44 magnetic insulators of 3d metals, HSE06 missed the measured gap, mostly an edge of absorption, by 0.7 eV on average, and was usually too wide.", "The remaining notes are on the crystal's structure and ground state.", "In our tests on five chlorides and bromides, the gap in r²SCAN with a U was up to 1.5 eV too narrow.", "r²SCAN+U+rVV10 can choose the wrong magnetic order, or give one to a crystal that really has none.", "A U can give moments to a compound with one d electron that really has none, as it does the metal SrVO₃, and VO₂, whose ions really pair.", "With a U, an order of the d orbitals can distort a crystal far more than it really does."], "caution": "Some of these results are doubtful; see the notes after them.", "structure": {"cell": {"a": 6.637, "b": 11.388, "c": 7.641, "beta": 90.55}, "sites": [["Cs", "2a", 0, 0, 0], ["Cd", "2b", 0, 0.3288, 0.5], ["Ti", "2b", 0, 0.6671, 0.5], ["Cl", "4c", 0.1323, 0.5092, 0.684], ["Cl", "4c", 0.1704, 0.81, 0.6857], ["Cl", "4c", 0.2052, 0.1819, 0.6922]], "relaxed_in": "r²SCAN+U+rVV10 (U = 1.4 eV on Ti)", "starting_structure": "a calculated one from the Alexandria database"}, "values": {"refractive_index_at_long_wavelengths": 1.7, "electronic_permittivity": 2.89, "refractive_index_at_589_nm": 1.73, "refractive_index_at_589_nm_by_polarisation": {"at 26° from c": 1.72, "at 33° from b": 1.74, "at 41° from a": 1.74}, "birefringence_at_long_wavelengths": 0.02, "birefringence_at_589_nm": 0.025, "abbe_number": 27, "onset_of_direct_absorption_at_1_per_μm_eV": 2.87, "onset_above_band_gap_eV": 0.01, "onset_of_direct_absorption_at_10_per_μm_eV": 4.86, "direct_absorption_at_589_nm_per_μm": 0, "efficiency_of_an_ideal_solar_cell_0.5_μm_thick_by_direct_absorption_percent": 1.0}, "ground_state": {"method": "r²SCAN+U+rVV10", "program": "dft", "energy_above_hull_meV_per_atom": 47, "magnetic_order": "antiferromagnetic", "kind_of_order_is_decided_in_this_method": false}, "notes_on_the_results": {"notes": ["Every transition is moved up by 0.98 eV, which makes the least direct gap 2.86 eV, as in HSE06. That is also its band gap.", "The transition across r²SCAN+U+rVV10's least direct gap is forbidden or nearly so: its Kane energy 2|p|²/m is under 0.01 eV. No transition at that point up to 3.0 eV higher has a mean Kane energy of 1 eV.", "Some polarisation reaches 1 per μm at 2.86 eV, but from 3.56 to 4.39 eV none does, and only at 4.46 eV do they all. The first polarisation lies at 34° from b and the last at 11° from a, 64° apart. In between, the strongest absorption falls back to 0.00 per μm, at 3.14 eV.", "Up to 10 eV, the mean ε₂, smoothed by 0.1 eV, has 5 peaks, of which the lowest in energy and the most prominent are 1.4 at 5.1 eV, 2.9 at 7.2 eV, 2.6 at 7.9 eV and 2.5 at 9.8 eV.", "Sunlight (AM1.5G) offers 2.7 mA/cm² above the band gap of 2.86 eV, of which a film 500 nm thick on a mirror, with no reflection at its front, absorbs 0.4. With only the radiative loss of a perfect absorber with that gap, a film's efficiency would be 1.0%.", "A weaker band lies below the main absorption, and the onset at 1 per μm may be either's.", "The remaining notes are on the crystal's structure and ground state.", "The crystal's relaxation began in space group P312 with 9 atoms in the primitive cell, and didn't keep that symmetry.", "The magnetic order is undecided, since the lowest states are too close to rank with confidence.", "The gap depends on the order: in r²SCAN+U+rVV10 and on the same k-points, another state, with a net moment of 1.0 μB per formula unit, has a gap that is 0.12 eV narrower."]}, "run_times": {"this_property": ["HSE06 single point with band energies (18 atoms, 12 k-points, bands at 4 k-points, spin-polarised): 41 s on 32 vCPUs (AMD EPYC).", "r²SCAN+U+rVV10 single point with independent-particle optics (18 atoms, 72 k-points, 36-point k-mesh for the optics, 193 bands, k·p interpolation between the k-points, spin-polarised): 2.5 min on 16 vCPUs (Intel Xeon).", "r²SCAN+U+rVV10 single point with independent-particle optics (18 atoms, 72 k-points, 1 k-point for the optics, 45 empty bands, spin-polarised): 2.4 min on 16 vCPUs (Intel Xeon).", "Together these used 1.7 vCPU-hours."]}}